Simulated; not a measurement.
{"formula": "BaMg2Bi2", "space_group": "P-3m1", "property": "point defect", "of": {"defect": "Ba on Mg's site"}, "method": {"name": "HSE06 supercell at one k-point, with the atoms held where r²SCAN+rVV10 left them after a search in PBEsol, and corrected for its size", "program": "VASP 6.6.1, with our DFT code for the band gap and the permittivities, and pydefect 0.10.1 for the correction", "known_error": "This sort of defect wasn't checked systematically, but donors' levels deeper than 0.1 eV were 0.3 eV from measured ones on average, and anion vacancies' 0.5 eV."}, "notes": ["Charges from +2 to −2 were calculated, in a supercell of 50 atoms whose images lie 11.8 Å apart. There, at one mean-value k-point, away from Γ, VASP relaxed 13 defect structures with PBEsol, and then, with r²SCAN+rVV10, the best at each charge that the defect held. A relaxation stops, often at its first step in the second functional, once it is predicted to gain under 4 meV more in the first or 8 meV in the second, and that gain is counted. One that runs out of steps may have up to 50 meV left. The size correction (after Kumagai and Oba) uses a static permittivity of 15.5 to 17.2 by axis.", "An electron that might trap itself beside it wasn't sought. Only the nearest neighbours are listed, so longer bonds may be left out.", "The remaining notes are on the crystal's structure and ground state.", "The ground state's two gaps alone don't show whether spin–orbit coupling has inverted the bands.", "Without spin–orbit coupling, the gap in r²SCAN+rVV10 of a compound of Pb, Bi or Po can be far wider than the real one, as it is in PbTe and Bi₂Te₃.", "With spin–orbit coupling a gap in r²SCAN+rVV10 is usually too narrow, unless the bands are inverted, so it needn't be nearer the real one than the gap without."], "structure": {"cell": {"a": 4.864, "c": 8.247}, "sites": [["Ba", "1a", 0, 0, 0], ["Mg", "2d", "1/3", "2/3", 0.3778], ["Bi", "2d", "1/3", "2/3", 0.7357]], "relaxed_in": "r²SCAN+rVV10", "starting_structure": "a measured one from the Crystallography Open Database"}, "values": {"host_band_gap_eV": 1.12, "stable_charges": [0], "transition_levels": []}, "ground_state": {"method": "r²SCAN+rVV10", "program": "our DFT code", "energy_above_hull_meV_per_atom": 0, "magnetic_order": "none"}, "notes_on_the_results": {"notes": ["VASP then ran HSE06 on one of the defect's structures and on the perfect cell, with the atoms held. Those are the states that were stable in r²SCAN or might become so, and the hybrid hasn't tested any other charge. The valence-band top is the perfect cell's highest level, moved by r²SCAN's step from its k-point to the true top, and the gap of 1.1 eV is HSE06's by our DFT code. These values leave out spin–orbit coupling, which narrows the ground state's gap by 0.59 eV.", "The defect is neutral at every Fermi level, with no level found in the gap. No positive state was found to be stable in the gap. No negative state was found to be stable in the gap.", "Counting from the valence-band top, the study from r²SCAN+rVV10's energies, in the same gap, has no level in the gap.", "At a charge of 0, it has 4 Bi at 3.25 to 3.31 Å and 3 Mg at 3.62 to 3.66 Å, where Mg had 4 Bi at 2.96 Å and 3 Mg at 3.46 Å."]}, "run_times": {"this_property": ["Our DFT code, r²SCAN single point, 2 runs (5 atoms): 4 s (75 k-points) and 6 s (288 k-points) on 4 vCPUs (AMD EPYC).", "Our DFT code, r²SCAN single point with band energies, 4 runs (5 atoms): from 5 s (75 k-points, bands at 12 k-points) to 8 s (75 k-points, bands at 68 k-points) on 4 vCPUs (AMD EPYC), summing to 26 s.", "Our DFT code, HSE06 single point with band energies (5 atoms, 144 k-points, bands at 2 k-points): 38 s on 16 vCPUs (AMD EPYC).", "Our DFT code, r²SCAN DFPT Γ-point phonons, permittivity and Born charges with their ground state (5 atoms, 196 k-points, 847-point k-mesh for the density and further k-points of its own for the field's response): 57 s on 16 vCPUs (AMD EPYC).", "pydefect, finite-size charge corrections, 12 runs: 2 to 3 s each on 4 vCPUs (AMD EPYC), summing to 25 s.", "Its runs, timed or not, include those on the perfect crystal, and the semilocal search for the defect's structures."]}}